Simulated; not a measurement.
{"formula": "AgCuOS", "space_group": "P2_1/m", "property": "orbital make-up of the electronic states", "method": {"name": "r²SCAN, with Löwdin's projections of the states", "program": "our DFT code", "known_error": "In our tests on 61 crystals, our DFT code and VASP agreed within 0.05 eV on a centre and 1 point on a share nine times in ten, but another choice of orbitals often changes a share by 10 to 60% of itself, and typically moves a centre by 0.1 eV, or by 0.3 for an early metal's d and 0.7 for a metal's p."}, "notes": ["Our DFT code projects the states on free atoms' orbitals, made orthogonal by Löwdin's method, and our own script averages over energy, so counts and shares are approximate.", "A shell's centre is the mean energy of the middle 80% of its filled states, over all its element's atoms, and its marks are the means around their 10% and 90% points. Its count includes its share of the bonds, so a formally empty shell has one too.", "What a shell has below the lowest energy that is counted, as in the 2s bands of N, O and F, is left out, so its count can be short.", "Energies are from the Fermi level, and states are counted down to −12 eV. A shell may have gaps between its marks, so its centre is a mean and needn't be a level. Weight in a distant band can pull a mark far out, and the centre too.", "Densities of states are of both spins, and are converged to about 5%, except beside narrow peaks and in dips. Those at the Fermi level are averaged over about 0.1 eV, so beside a steep edge they take in its tail.", "The rest of the states lies in shells that aren't named, such as most elements' outer s, or in no orbital, as between the atoms. Most metals' empty p shells aren't projected on, so their neighbours' counts and shares take in part of that weight.", "The remaining notes are on the crystal's structure and ground state.", "r²SCAN binds monovalent Cu in oxides too weakly against divalent Cu and the metal, by about 0.1 eV for each Cu atom in our test against measurement. So it makes Cu₂O unstable against CuO and Cu, though the real one is stable.", "r²SCAN can give a metal moments that are too large, or that the real one lacks, and can choose the wrong order."], "caution": "The crystal's structure or ground state is in some doubt; see the notes after the results.", "structure": {"cell": {"a": 3.723, "b": 3.606, "c": 9.042, "beta": 90.1}, "sites": [["Ag", "2e", 0.2483, 0.25, 0.3524], ["Cu", "2e", 0.2546, 0.25, 0.932], ["O", "2e", 0.7528, 0.25, 0.9803], ["S", "2e", 0.2519, 0.25, 0.6711]], "relaxed_in": "r²SCAN", "starting_structure": "a calculated one from the Open Quantum Materials Database"}, "values": {"filled_shells": {"Ag 4d": {"electrons_per_atom": 9.7, "centre_eV": -3.7, "lower_mark_eV": -5.0, "upper_mark_eV": -2.2}, "Cu 3d": {"electrons_per_atom": 9.2, "centre_eV": -2.86, "lower_mark_eV": -5.5, "upper_mark_eV": -1.0}, "O 2p": {"electrons_per_atom": 5.1, "centre_eV": -4.17, "lower_mark_eV": -6.7, "upper_mark_eV": -0.9}, "S 3p": {"electrons_per_atom": 4.8, "centre_eV": -3.1, "lower_mark_eV": -5.4, "upper_mark_eV": -0.5}}, "states_at_the_fermi_level_per_eV_per_atom": 0.54, "mean_states_per_eV_per_atom_in_ranges_from_the_fermi_level": {"−1.5 to 0 eV": 0.73, "−0.3 to 0 eV": 0.67, "0 to 0.3 eV": 0.4, "0 to 1.5 eV": 0.33}, "shares_at_the_fermi_level_percent": {"S 3p": 39, "Cu 3d": 26, "O 2p": 21, "Ag 4d": 10, "the rest": 4}, "states_at_the_fermi_level_per_eV_per_atom_of_its_element": {"Ag 4d": 0.22, "Cu 3d": 0.55, "O 2p": 0.45, "S 3p": 0.83}}, "ground_state": {"method": "r²SCAN", "program": "our DFT code", "energy_above_hull_meV_per_atom": 280, "magnetic_order": "antiferromagnetic"}, "notes_on_the_results": {"notes": ["Within 1.5 eV of the Fermi level the density of states, per eV and atom and averaged over about 0.1 eV, is highest (0.85) at −0.65 eV. Within 1.5 eV of the Fermi level it is lowest (0.069) at the upper end of that range.", "The remaining notes are on the crystal's structure and ground state.", "The crystal's structure is within 0.1 Å of space group Pmmn.", "The crystal's relaxation began in space group P4/nmm with 8 atoms in the primitive cell, and didn't keep that symmetry.", "Against the structure on which the magnetic orders were first compared, the lowest one's relaxation strains the crystal by up to 1.6% and shifts atoms by up to 0.18 Å."]}, "run_times": {"this_property": ["Our DFT code, r²SCAN single point with density of states (16 atoms, 200 k-points, 1,296-point k-mesh for the density of states, spin-polarised): 1.7 min on 16 vCPUs (AMD EPYC)."]}}